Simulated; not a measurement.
{"fragment": "cyclo[CH2CH2CH2CHCHCH]", "formula": "C6H9", "face": "Mo(110)", "about": "Part of a network of reactions for the thermal atomic layer deposition of Mo on itself. The slab was cut from the crystal at rev-vdW-DF2's lattice (a = 3.149 Å), and is 6.7 Å thick, with its lowest 50% of atoms held. In rev-vdW-DF2's tests of this slab with Cl, CO and an adatom, a finer k-mesh than the energies' moved an energy of adsorption by up to 0.03 eV (1.5%), a wider cell (where the site was the same) by 0.02 eV (0.8%), and more held layers by 0.02 eV (0.9%), where the percentages are of those energies' mean size. ", "method": "Plane-wave PAW DFT. rev-vdW-DF2 made the structures and vibrations, from starts that learned potentials proposed, and r²SCAN+rVV10, optB88-vdW and RPBE are single points on those structures. optB88-vdW is close kin to rev-vdW-DF2, so their agreement shows little, and RPBE has no dispersion, so it binds large fragments too weakly. A star marks what is adsorbed. Each fragment is alone in its cell on a clean face, where a film that grows is crowded and rough. Energies are electronic, with no zero-point energy unless they say so. The slab is Mo64, with its lowest 32 atoms held, in a cell of 1.12 nm² by 25 Å, with a dipole correction. Its k-mesh is 2×2 shifted for structures and 3×3 for energies, which are extrapolated from a Gaussian smearing of 0.2 eV. Each energy had a search for lower electronic states. rev-vdW-DF2's also tested for a magnet, and the other methods have spin only where it found one. Free molecules and solids were relaxed in rev-vdW-DF2 too, in cells and meshes of their own, and each method has one cutoff for them and the slab. Atoms count as bonded within 1.22 times the sum of their covalent radii plus 0.1 Å, and hollows of different stacking aren't told apart. Wavenumbers are with the slab held still, so by the reduced mass the stretch of a bond to one of its atoms is too low, by up to about half where that atom is much the lighter.", "search": "The learned potential PET-MAD relaxed 64 starts, which were made by docking it at random sites. It then tried 32 changes to the lowest. Another learned potential relaxed 96 more starts. DFT relaxed 5 of the proposed structures.", "known_errors": ["Against 9 binding energies of H, O and small molecules on Ru, Rh and Ir, derived from measurements, the mean absolute error was 0.33 eV (29% of the mean size) in rev-vdW-DF2, 0.49 (43%) in r²SCAN+rVV10, 0.33 (29%) in optB88-vdW and 0.29 (25%) in RPBE. In rev-vdW-DF2, all of them were too strong. RPBE's error is mostly that of NH₃ and two alkanes, which it binds too weakly or not at all. In rev-vdW-DF2, 7 differences between them of over 0.2 eV (0.61 on average) were 25% off, and 100% had the right sign. So rev-vdW-DF2 missed our pass mark (0.2 eV and 25%, with differences under 50% off and 85% right in sign). Trends between faces are barely tested. No measured case had a halogen, a precursor or a large ligand, or was on Mo or a compound.", "A random 75 early fragments were searched again, about three times as hard and from another seed. In rev-vdW-DF2 that found a state over 0.1 eV lower (3% of a mean formation energy) in 6 of them, by at most 0.8 eV. The larger ones among them had had about 50 to 65 starts on PET-MAD, where later ones have 112."], "first_starts_that_became_something_else_on_PET-MAD": {"cyclo[CCH2CH2CH2CHCH]* + H*": 7, "cyclo[CCHCH2CH2CH2CH]* + H*": 3, "[CH]1[CH]2[CH2][CH2][CH2][CH]12*": 1}, "formation_energy_eV": {"reaction": "6 CH4(g) → cyclo[CH2CH2CH2CHCHCH]* + 7.5 H2(g)", "rev-vdW-DF2": 3.64, "r²SCAN+rVV10": 4.11, "optB88-vdW": 3.77, "RPBE": 5.95, "range": "2.31 eV, 53% of their mean size (0.47 eV without RPBE)", "signs": "agree"}, "in_rev-vdW-DF2": {"bonded": "C to 2 Mo (×2); H to 1 Mo; C to 3 Mo", "bonds_to_the_slab_Å": {"C1–Mo(s)": [2.15, 2.44], "H2–Mo(s)": [2.15], "C3–Mo(s)": [2.28, 2.53], "C14–Mo(s)": [2.39, 2.62, 2.68]}, "own_bonds_Å": {"C1–C3": 1.47, "C3–C5": 1.52, "C5–C8": 1.53, "C8–C11": 1.53, "C1–C14": 1.49, "C11–C14": 1.54}, "bader_charge_e": -0.93, "bader_charges_e": {"C1": -0.32, "C3": -0.28, "C5": 0.05, "C8": 0.04, "C11": 0.05, "C14": -0.33}, "work_function_eV": {"clean": 4.84, "with_it": 4.09}, "d_band_centre_of_the_bonded_atoms_when_clean_eV": -0.21, "largest_move_of_a_slab_atom_Å": 0.09, "wavenumbers_cm-1": "72 102 143 191 213 282 325 363 453 493 571 610 770 802 828 842 868 918 922 988 1005 1012 1087 1103 1122 1136 1186 1222 1239 1257 1311 1315 1325 1375 1413 1422 2561 2622 2648 2712 2877 2881 2925 2926 2966", "poses_and_their_eV_above_it_on_the_structures_mesh": [["C to 2 Mo (×2); H to 1 Mo; C to 3 Mo", 0.0], ["C to 1 Mo (×3); C to 2 Mo; H to 1 Mo (×2); C to 3 Mo", 0.15], ["C to 1 Mo (×3); C to 3 Mo; H to 1 Mo (×2); C to 2 Mo", 0.15], ["C to 1 Mo (×3); C to 2 Mo (×2); H to 1 Mo (×2)", 0.16], ["C to 2 Mo; H to 1 Mo (×2); C to 3 Mo; C to 1 Mo", 0.19]], "structure_Å": "C1 0.00 0.00 1.87; H2 0.37 -1.04 2.11; C3 0.90 1.15 2.04; H4 1.97 0.81 2.15; C5 0.53 2.18 3.10; H6 0.85 1.78 4.08; H7 1.10 3.11 2.95; C8 -0.96 2.49 3.15; H9 -1.20 3.09 4.05; H10 -1.23 3.15 2.29; C11 -1.86 1.25 3.10; H12 -1.79 0.71 4.06; H13 -2.92 1.56 2.99; C14 -1.46 0.29 1.97; H15 -2.03 -0.68 2.09; Mo(s) 0.70 -1.43 0.02; Mo(s) -0.27 1.15 0.08; Mo(s) 2.45 1.16 0.04; Mo(s) -2.12 -1.38 -0.02; Mo(s) -2.98 1.20 0.05"}, "run_times": ["a search for a fragment's poses with the learned potential PET-MAD (79 atoms): 208 s on 16 vCPUs (AMD EPYC).", "relaxations with a learned potential, and not DFT (79 atoms): 14 s on one shared H100.", "rev-vdW-DF2 relaxation of a slab, 6 runs (64 to 79 atoms): 29 to 166 s each on 16 vCPUs (AMD EPYC).", "rev-vdW-DF2 single point on a slab, with a search for lower electronic states, 3 runs (64 to 79 atoms): 20 to 281 s each on 16 vCPUs (AMD EPYC).", "r²SCAN+rVV10 single point on a slab, with a search for lower electronic states, 2 runs (64 to 79 atoms): 146 to 166 s each on 16 vCPUs (AMD EPYC).", "optB88-vdW single point on a slab, with a search for lower electronic states, 2 runs (64 to 79 atoms): 41 to 55 s each on 16 vCPUs (AMD EPYC).", "RPBE single point on a slab, with a search for lower electronic states, 2 runs (64 to 79 atoms): 44 to 45 s each on 16 vCPUs (AMD EPYC).", "rev-vdW-DF2 force constants of an adsorbate by finite differences in the DFT code, 3 runs (79 atoms): 350 to 461 s each on 16 vCPUs (AMD EPYC)."]}